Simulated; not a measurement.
{"fragment": "I", "formula": "I", "covered_by": "iPr-amd*, 2 in the cell, or 1.3 a nm²", "abbreviations": {"iPr-amd": "N,N'-diisopropylacetamidinate, C8H17N2"}, "face": "CoSi₂(111)", "about": "Part of a network of reactions for the thermal atomic layer deposition of CoSi2 on itself. The slab was cut from the crystal at rev-vdW-DF2's lattice (a = 5.349 Å), and is 10.7 Å thick, with its lowest 50% of atoms held and Si outermost. In rev-vdW-DF2 it had the lowest surface energy of 18 endings of 9 low-index faces that aren't polar, each in its smallest cell, at chemical potentials midway between those of the film's equilibria with its two neighbouring solids. In rev-vdW-DF2's tests of this slab with Cl, CO and an adatom, a finer k-mesh than the energies' moved an energy of adsorption by up to 0.02 eV (1.6%), a wider cell (where the site was the same) by 0.01 eV (1.2%), and more held layers by 0.09 eV (7.5%), where the percentages are of those energies' mean size.", "method": "Plane-wave PAW DFT in our DFT code. rev-vdW-DF2 made the structures and vibrations, from starts that learned potentials proposed, and r²SCAN+rVV10, optB88-vdW and RPBE are single points on those structures. optB88-vdW is close kin to rev-vdW-DF2, so their agreement shows little. RPBE has no dispersion, so it binds large fragments too weakly, to the slab and to each other. A star marks what is adsorbed. Energies are electronic, with no zero-point energy unless they say so. PET-MAD ran with D3 dispersion. The slab is Co48Si96, with its lowest 72 atoms held, in a cell of 1.49 nm² by 27.5 Å, with a dipole correction. Its k-mesh is 2×2 shifted for structures and 3×3 shifted for energies, which are extrapolated from a Gaussian smearing of 0.2 eV. Each energy had a search for lower electronic states. rev-vdW-DF2's also tested for a magnet, and the other methods have spin only where it found one. In a bond or a structure the slab's atoms are marked (s) and the layer's (l), and z is from the slab's highest atom under the layer alone. Atoms count as bonded within 1.22 times the sum of their covalent radii plus 0.1 Å, and hollows of different stacking aren't told apart. Wavenumbers are with the slab held still, so by the reduced mass the stretch of a bond to one of its atoms is too low, by up to about half where that atom is much the lighter. The layer is held still too, so the stretch of a heavy atom's bond to one of its light atoms can be several times too low. The layer's copies are spectators, and whatever the equation names is added to them. Every structure has that same count, which stay whole on the slab but are arranged anew, and its energy is taken against the layer alone, as its own search arranged it, which needn't be the lowest way. What is added can squeeze the spectators into the rest of a small cell, which can cost more than on a wide face at this coverage. Only a metal atom that is added, bare or in a complex, may bond to spectators, and not if one of its ligands is their like. Any other bond to one counts as another species, and so as another step. Whether such a layer would form, or last at a process's temperature, isn't tested here.", "the_layer_alone_in_rev-vdW-DF2": {"copies_by_their_bonds": {"N to 1 Co; N to 1 Si": 2}}, "known_errors": ["Against 9 binding energies of H, O and small molecules on Ru, Rh and Ir, derived from measurements, the mean absolute error was 0.33 eV (29% of the mean size) in rev-vdW-DF2, 0.49 (43%) in r²SCAN+rVV10, 0.33 (29%) in optB88-vdW and 0.29 (25%) in RPBE. In rev-vdW-DF2, all of them were too strong. RPBE's error is mostly that of NH₃ and two alkanes, which it binds too weakly or not at all. In rev-vdW-DF2, 7 differences between them of over 0.2 eV (0.61 on average) were 25% off, and 100% had the right sign. So rev-vdW-DF2 missed our pass mark (0.2 eV and 25%, with differences under 50% off and 85% right in sign). Trends between faces are barely tested. No measured case had a halogen, a precursor or a large ligand, or was on Mo or a compound.", "That check is of clean faces. Among spectators only two values were checked, water's binding among O on Ru and CO's barrier to burning among O on Rh (with 0.44 of a layer, against the measured 0.5), and the mean absolute error was 0.18 eV (20% of the mean size) in rev-vdW-DF2, 0.33 (37%) in r²SCAN+rVV10, 0.18 (21%) in optB88-vdW and 0.27 (30%) in RPBE. These are too few for a pass.", "A lower arrangement may exist. A fragment that is no step's reactant has seldom had such a start.", "Of 161 random states and tops on covered faces, a search twice as long from another seed found one lower by over 0.1 eV for 29 (18%), by 1.12 eV at most, and only a higher one for 25. It found one for 1 of the 2 that had none.", "In 14 random cases with no spin in the narrower cells, VASP's r²SCAN+rVV10 gave the saddles' heights over their two ends within 0.008 eV of this program's on average (1.0% of their mean size), and 0.04 eV at worst."], "search": "The learned potential PET-MAD relaxed 68 starts, and then 32 changes to the lowest. Another learned potential relaxed the lowest again. DFT relaxed 4 of the proposed structures.", "reaction": "I(g) → I*", "its_energy_eV": {"covered": {"rev-vdW-DF2": -2.57, "r²SCAN+rVV10": -2.72, "optB88-vdW": -2.55, "RPBE": -1.77, "range": "0.95 eV, 40% of their mean size (0.17 eV without RPBE)", "signs": "agree"}, "clean": {"rev-vdW-DF2": -2.52, "r²SCAN+rVV10": -2.64, "optB88-vdW": -2.46, "RPBE": -1.97}}, "rise_from_the_clean_face_eV": {"rev-vdW-DF2": -0.05, "r²SCAN+rVV10": -0.09, "optB88-vdW": -0.09, "RPBE": 0.19, "range": "0.28 eV, 267% of their mean size (0.04 eV without RPBE)", "signs": "differ, but only by RPBE's"}, "in_rev-vdW-DF2": {"bonded": "I to 1 Co and 1 Si", "bonded_on_the_clean_face": "I to 1 Co and 1 Si", "bonds_to_the_slab_Å": {"I1–Si(s)": [2.69], "I1–Co(s)": [2.77]}, "bader_charge_e": -0.34, "work_function_eV": {"the_layer_alone": 3.42, "with_it": 3.49}, "wavenumbers_cm-1": "45 58 101", "to_the_nearest_spectators_Å": ["I1–H(l) 3.09", "I1–H(l) 3.53"], "structure_Å": "I1 0.00 0.00 2.04; Co(s) -0.36 0.61 -0.63; Si(s) 0.78 -1.35 -0.16; H(l) -1.47 2.70 1.69; H(l) -3.21 -1.32 2.70"}, "notes": ["Some of the clean face's values are from a cell of another width."], "run_times": ["a search for a fragment's layers with the learned potential PET-MAD (279 atoms): 5,493 s on 16 vCPUs (AMD EPYC).", "anneals by molecular dynamics, and relaxations with a learned potential, and not DFT (198 atoms): 154 s on one shared H100.", "relaxations with a learned potential, and not DFT, 2 runs (198 to 199 atoms): 2 s each on one shared H100.", "rev-vdW-DF2 relaxation of a slab in our DFT code, 8 runs (198 to 199 atoms): 135 to 551 s each on 16 vCPUs (AMD EPYC, Intel Xeon).", "rev-vdW-DF2 single point on a slab in our DFT code, with a search for lower electronic states, 3 runs (198 atoms): 65 to 1,422 s each on 16 vCPUs (AMD EPYC, Intel Xeon).", "a search for a fragment's poses with the learned potential PET-MAD (145 atoms): 114 s on 16 vCPUs (Intel Xeon).", "a search for a fragment's poses among spectators with the learned potential PET-MAD (199 atoms): 1,090 s on 16 vCPUs (Intel Xeon).", "r²SCAN+rVV10 single point on a slab in our DFT code, with a search for lower electronic states, 2 runs (198 to 199 atoms): 273 to 283 s each on 16 vCPUs (AMD EPYC).", "optB88-vdW single point on a slab in our DFT code, with a search for lower electronic states, 2 runs (198 to 199 atoms): 104 to 123 s each on 16 vCPUs (AMD EPYC).", "RPBE single point on a slab in our DFT code, with a search for lower electronic states, 2 runs (198 to 199 atoms): 67 to 132 s each on 16 vCPUs (AMD EPYC).", "a run of our DFT code that needed more memory (199 atoms): 2,064 s on 16 vCPUs (Intel Xeon).", "rev-vdW-DF2 single point on a slab in our DFT code, with a search for lower electronic states (199 atoms): 293 s on 32 vCPUs (AMD EPYC).", "rev-vdW-DF2 force constants of an adsorbate by finite differences in our DFT code (199 atoms): 513 s on 16 vCPUs (Intel Xeon)."]}